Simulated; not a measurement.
{"formula": "Cs2SiOS2", "space_group": "P-1", "property": "band gap", "method": {"name": "HSE06, without phonons or spin–orbit coupling, but for the values that name the coupling", "program": "dft", "known_error": "In our tests on crystals other than halides to which it gave 4 to 6 eV, HSE06 missed 14 measured band gaps by 0.4 eV on average, nearly always too narrow, and 28 edges of absorption by as much, either way."}, "notes": ["HSE06's band edges were sought on its k-mesh, at points where the ground state's bands lie at or near their edges, and where its own levels pointed to a narrower gap. So a place that symmetry doesn't fix is usually taken from those bands, and is only rough.", "Coordinates of k are in the reciprocal axes of the conventional cell."], "caution": "The crystal's structure or ground state is in some doubt; see the notes after the results.", "values": {"band_gap_eV": 4.48, "gap_type": "indirect", "valence_top_at": "near k = (−0.05, 0.47, 0.29)", "conduction_bottom_at": "Γ", "least_direct_gap_eV": 4.53, "least_direct_gap_at": "Γ", "band_gap_with_spin_orbit_eV": 4.47}, "structure": {"cell": {"a": 7.195, "b": 7.504, "c": 9.127, "alpha": 78.89, "beta": 50.29, "gamma": 71.17}, "sites": [["Cs", "2i", 0.1393, 0.1158, 0.1969], ["Cs", "2i", 0.2093, 0.2845, 0.6777], ["Si", "2i", 0.4817, 0.4614, 0.1449], ["O", "2i", 0.3099, 0.4621, 1.0761], ["S", "2i", 0.2979, 0.6627, 0.3547], ["S", "2i", 0.3654, 0.8112, 0.8142]], "relaxed_in": "r²SCAN+rVV10", "starting_structure": "a calculated one from the Open Quantum Materials Database"}, "ground_state": {"method": "r²SCAN+rVV10", "program": "dft", "energy_above_hull_meV_per_atom": 33, "band_gap_eV": 3.8, "magnetic_order": "none"}, "notes_on_the_results": {"notes": ["The gap with spin–orbit coupling is HSE06's, less the 0.01 eV that the coupling takes from the gap in r²SCAN on this structure.", "The remaining notes are on the crystal's structure and ground state.", "The crystal's relaxation moved far from the starting structure."]}, "run_times": {"this_property": ["HSE06 single point with band energies (12 atoms, 18 k-points, bands at 8 k-points): 21 s on 16 vCPUs (Intel Xeon).", "r²SCAN single point (12 atoms, 36 k-points): 15 s on 4 vCPUs (Intel Xeon).", "r²SCAN single point (12 atoms, 120 k-points): 18 s on 16 vCPUs (Intel Xeon).", "r²SCAN single point with band energies, 3 runs (12 atoms, 36 k-points): from 8 s to 12 s (both of those: bands at 30 k-points) on 16 vCPUs (Intel Xeon), summing to 32 s.", "r²SCAN+SOC single point with band energies (12 atoms, 36 k-points, with a search for the band edges over many further k-points): 32 s on 16 vCPUs (Intel Xeon).", "Together these used 28 vCPU-minutes.", "Of these, the runs added for a study of the band edges with spin–orbit coupling (methods run: r²SCAN, r²SCAN+SOC) used 23 vCPU-minutes.", "A calculation may also rest on runs that weren't added for it."]}}